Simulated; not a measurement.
{"formula": "C2H6AlCl3Te", "space_group": "Pbcm", "property": "spin–orbit splittings at the band edges", "method": {"name": "r²SCAN with spin–orbit coupling", "program": "dft", "known_error": "In our tests on 11 semiconductors with no atom heavier than tellurium, r²SCAN's split-off energies were typically 5% under the measured ones (in Carrier and Wei, arXiv:cond-mat/0403409), while its gaps are usually too narrow, and its spin splittings have had only one test against measurement (Sakano et al., arXiv:1205.3005)."}, "notes": ["The bands, and so the gap, were made self-consistent with spin–orbit coupling, with no atom moved.", "The crystal has an inversion, which with time reversal keeps every level twofold, so no band's spins are split.", "Coordinates of k are in the reciprocal axes of the conventional cell.", "The remaining notes are on the crystal's structure and ground state.", "In a crystal of molecules, the gap in r²SCAN+rVV10 was typically 35 to 45% narrower than by G₀W₀ in our tests."], "structure": {"cell": {"a": 6.17, "b": 13.019, "c": 10.334}, "sites": [["Al", "4d", 0.0354, 0.0607, 0.25], ["C", "8e", 0.361, 0.6418, 0.6018], ["H", "8e", 0.2795, 0.6411, 0.5087], ["H", "8e", 0.4551, 0.7118, 0.615], ["H", "8e", 0.4607, 0.5737, 0.6138], ["Te", "4d", 0.1198, 0.8578, 0.25], ["Cl", "4d", 0.3092, 0.5775, 0.25], ["Cl", "8e", 0.1723, 0.1201, 0.0758]], "relaxed_in": "r²SCAN+rVV10", "starting_structure": "a measured one from the Crystallography Open Database"}, "values": {"r²SCAN_gap_without_the_coupling_eV": 4.27, "r²SCAN_gap_with_the_coupling_eV": 4.25, "valence_top_at": "zone-boundary point k = (0.5, 0, 0)", "conduction_bottom_at": "near k = (0, 0, 0.38)", "valence_spin_splitting_meV": 0, "valence_spin_splitting_coefficient_α_eV_Å": 0, "conduction_spin_splitting_meV": 0, "conduction_spin_splitting_coefficient_α_eV_Å": 0}, "ground_state": {"method": "r²SCAN+rVV10", "program": "dft", "energy_above_hull_meV_per_atom": 75, "magnetic_order": "none"}, "notes_on_the_results": {"notes": ["Without the coupling, neither edge is a threefold level that lies clear of the other bands, so no split-off energy is given."]}, "run_times": {"this_property": ["r²SCAN single point (52 atoms, 12 k-points): 24 s on 4 vCPUs (Intel Xeon).", "r²SCAN single point (52 atoms, 54 k-points): 13 s on 16 vCPUs (AMD EPYC).", "r²SCAN single point with band energies, 3 runs (52 atoms, 12 k-points): from 7 s (bands at 7 k-points) to 14 s (bands at 41 k-points) on 16 vCPUs (AMD EPYC), summing to 33 s.", "r²SCAN+SOC single point with band energies (52 atoms, 12 k-points, with a search for the band edges over many further k-points): 18 s on 16 vCPUs (AMD EPYC).", "Together these used 19 vCPU-minutes."]}}